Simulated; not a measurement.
{"formula": "Cd4Te3Se", "space_group": "R3m", "property": "band gap", "method": {"name": "HSE06, without phonons or spin–orbit coupling, but for the values that name the coupling", "program": "dft", "known_error": "In our tests on 150 semiconductors to which it gave 1 to 4 eV, HSE06 missed the measured gap by 0.3 eV on average, and was up to about 1 eV too narrow in ionic ones."}, "notes": ["The change that spin–orbit coupling makes to the gap is from HSE06 made self-consistent with it.", "In our tests on 16 gaps under 4 eV, HSE06 with the coupling was 0.2 eV narrower than measured on average, and it can be 1 eV narrower in an ionic crystal."], "values": {"band_gap_eV": 1.19, "gap_type": "direct", "valence_top_at": "Γ", "conduction_bottom_at": "Γ", "least_direct_gap_eV": 1.19, "band_gap_with_spin_orbit_eV": 0.9, "least_direct_gap_with_spin_orbit_eV": 0.9}, "structure": {"cell": {"a": 4.536, "c": 44.43}, "sites": [["Cd", "3a", 0, 0, 0], ["Cd", "3a", 0, 0, 0.2473], ["Cd", "3a", 0, 0, 0.4948], ["Cd", "3a", 0, 0, 0.7424], ["Te", "3a", 0, 0, 0.184], ["Te", "3a", 0, 0, 0.4315], ["Te", "3a", 0, 0, 0.9364], ["Se", "3a", 0, 0, 0.6829]], "relaxed_in": "r²SCAN+rVV10", "starting_structure": "a calculated one from the Alexandria database"}, "ground_state": {"method": "r²SCAN+rVV10", "program": "dft", "energy_above_hull_meV_per_atom": 14, "band_gap_eV": 0.78, "band_gap_with_spin_orbit_eV": 0.52, "magnetic_order": "none"}, "notes_on_the_results": {"notes": ["The remaining notes are on the crystal's structure and ground state.", "Another structure of this formula, one from the Materials Project in space group Pmm2, lies 6 meV per atom below the crystal."]}, "run_times": {"this_property": ["HSE06 single point, 2 runs (8 atoms): 11 s (16 k-points) and 27 s (100 k-points) on 16 vCPUs (AMD EPYC).", "HSE06+SOC single point (8 atoms, 16 k-points): 70 s on 16 vCPUs (AMD EPYC).", "Together these used 29 vCPU-minutes."]}}